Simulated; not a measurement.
{"material": "amorphous SiO₂/largely crystalline HfO₂ with an oxide layer of 75% V and 25% Lu", "family": "dipole layers between amorphous silica and largely crystalline hafnia", "design": {"dopant": "Lu", "codopant": "V", "share": 75}, "added_cations_1e14_per_cm2": {"Lu": 1.81, "V": 5.44}, "method": "Learned potentials made this structure. NEP89 quenched the two films, and PET-MAD relaxed them, and then, with every mass set to 25 u, melted the middle of the stack at 5000 K, held it at 3200 K for 4.5 ps, cooled it to 1400 K in 9 ps and then to 100 K, and relaxed it. r²SCAN at 500 eV (PAW, Γ point, dipole correction) then relaxed it for up to 12 steps, towards 0.12 eV/Å. Atoms tagged 0 stayed where the potentials put them, and those tagged 2 moved as one body. The undoped stacks' and crystalline oxides' values were calculated beforehand in the DFT code, with the same PAW files. A threshold shift is the vacuum step of a blank, which is the same stack with a layer of HfO₂, less this stack's.", "check_against_measurements": "This method missed its check: for six elements, differences between mean shifts were 0.32 V off, where 0.25 was allowed and predicting no change gives 0.44. That supports a large change's direction, and not its size. The other quantities are unchecked. No measured shift was compared for Lu. No measured shift was compared for V.", "limits": "There is no silicon channel, gate metal or fixed charge, and the layer was put at the interface by hand. The potentials have no explicit long-range electrostatics. PET-MAD's energies favour large dipoles more than r²SCAN's do, so it probably exaggerates differences between layers. The slab's free faces can set its gap. The melt's height is fixed by an assumed volume for each oxide, which the added thickness mostly repeats.", "note": "This is one small glass. Its step scatters from glass to glass by 0.6 to 1.2 V, depending on the layer, so only the mean of many is a prediction. A state's shares are as the DFT code divides it among the atoms, and another division would give other shares.", "zero_of_the_shifts": "The blank only adds HfO₂ to HfO₂, which should shift nothing, yet its vacuum step lies 0.26 ± 0.05 V from that of the stack with no layer, for an unknown cause. So the zero of these shifts is unsure by about that much, and those from the blank were mostly more negative than the measured ones. This layer's mean shift is negative from the blank and positive from the stack with no layer, so the calculation doesn't show which way it moves a threshold.", "threshold_shift_of_all_cells_V": {"mean": -0.112, "standard_error": 0.066, "cells": 127, "mean_from_the_stack_with_no_layer": 0.15}, "r2SCAN": {"vacuum_step_hafnia_less_silica_eV": -1.569, "slab_gap_eV": 2.309, "highest_filled_state_shares": {"O": 0.95, "Si": 0.0, "Hf": 0.04, "Lu": 0.0, "V": 0.01}, "lowest_empty_state_shares": {"O": 0.25, "Si": 0.0, "Hf": 0.03, "Lu": 0.0, "V": 0.72}, "threshold_shift_V": 0.553, "largest_force_left_eV_per_angstrom": 0.451, "dopants": {"Lu": {"effective_coordination_number": 5.51, "oxygen_bond_angstrom": 2.209, "share_of_its_oxygens_on_Si": 0.33, "share_of_its_oxygens_on_Hf": 0.5}, "V": {"effective_coordination_number": 3.85, "oxygen_bond_angstrom": 1.721, "share_of_its_oxygens_on_Si": 0.13, "share_of_its_oxygens_on_Hf": 0.57}}, "Si_O_Si_bridges": 43, "oxygens_on_one_Si": 10, "O_O_bonds": 0}, "structure_from_the_learned_potentials": {"cell_angstrom": [10.5, 10.5, 30.0], "elements": "O Si O O O Si Si Si Si O O Si O O O O Si O O O O O O Si O Si O O O O O Si O O O O Si O O Si O O Si O Si Si O O O Si Si Si Si O Si Si O Si O O O Si Si O O O O O O O O O O Hf O O O Hf Hf Hf O O O Hf O O O O Hf Hf Hf Hf O Hf Hf O O O O O Hf Hf O O O Hf Hf Hf O O O O O O O Hf O O O O O O O Hf O O Hf Hf Hf O O Hf O O O O Hf O O O O O O Hf O O Lu O O O O V V O O O O O O O Lu O V O V V V O O O", "tags": "10011101111111000001100011010111011110101011100001010001110100000111000122221112212121111111212211222121222122221112111221121212211122112211221211111111111111111111111111", "positions_angstrom": [[2.946, 9.44, 12.192], [4.524, 10.298, 5.944], [1.972, 4.996, 6.49], [3.248, 0.023, 9.818], [2.098, 5.246, 10.852], [3.654, 2.926, 12.42], [3.104, 3.962, 7.06], [9.367, 5.07, 13.748], [3.801, 9.518, 13.579], [0.512, 8.515, 10.532], [5.368, 9.49, 13.345], [10.148, 9.86, 11.057], [2.243, 0.38, 17.303], [4.531, 2.506, 13.766], [4.598, 0.019, 7.582], [3.506, 0.895, 5.281], [0.924, 6.164, 6.955], [7.426, 4.479, 6.337], [9.435, 8.549, 8.654], [10.456, 4.66, 12.586], [3.195, 0.335, 14.325], [1.912, 10.171, 6.885], [0.801, 6.593, 8.524], [9.848, 1.529, 6.288], [4.14, 9.936, 18.762], [8.076, 6.35, 11.442], [3.828, 8.836, 5.72], [4.713, 0.866, 16.29], [4.62, 3.964, 6.393], [2.395, 3.772, 12.997], [4.534, 6.292, 10.228], [10.316, 7.496, 9.497], [3.237, 8.404, 8.238], [7.095, 6.999, 18.695], [6.83, 6.606, 8.972], [4.242, 3.827, 11.154], [2.512, 0.194, 11.253], [7.57, 10.186, 7.537], [2.891, 2.596, 15.839], [2.565, 8.672, 6.764], [9.25, 9.443, 12.313], [9.697, 3.078, 6.695], [3.899, 1.61, 15.018], [3.327, 8.259, 14.553], [5.801, 7.318, 10.039], [2.15, 1.126, 6.164], [9.974, 0.565, 7.601], [9.91, 5.659, 6.571], [6.497, 2.114, 6.924], [3.57, 4.955, 10.132], [7.138, 0.727, 6.354], [3.81, 0.584, 17.622], [8.919, 4.444, 7.043], [8.658, 4.427, 8.661], [4.135, 9.626, 8.867], [7.274, 5.039, 9.271], [5.344, 8.818, 9.635], [1.534, 4.976, 12.37], [6.092, 4.233, 8.539], [0.924, 0.372, 11.12], [2.488, 2.455, 7.06], [8.942, 10.105, 8.419], [6.124, 3.7, 6.996], [1.508, 7.546, 6.281], [8.492, 1.073, 5.509], [7.393, 4.961, 10.891], [9.068, 0.057, 9.977], [9.309, 6.595, 10.417], [3.309, 4.565, 8.525], [6.03, 0.002, 5.408], [0.724, 1.404, 5.431], [3.153, 1.562, 11.778], [3.614, 2.828, 22.901], [5.364, 3.945, 23.183], [0.117, 5.355, 22.701], [5.357, 5.316, 24.652], [8.918, 1.547, 20.768], [7.159, 0.447, 20.625], [7.195, 5.676, 20.572], [7.117, 1.362, 24.292], [7.114, 0.106, 22.71], [7.068, 1.799, 19.024], [1.863, 0.066, 24.664], [0.049, 5.466, 17.096], [7.111, 8.079, 22.893], [8.874, 4.21, 21.058], [1.878, 4.404, 20.986], [8.264, 3.918, 14.158], [0.144, 5.451, 20.587], [3.625, 0.468, 20.618], [1.073, 1.966, 17.104], [8.861, 8.415, 19.197], [3.602, 5.356, 22.701], [8.774, 2.985, 19.239], [8.867, 3.944, 23.186], [8.86, 5.319, 24.653], [0.314, 9.143, 19.349], [7.085, 9.459, 19.277], [8.869, 0.066, 24.662], [5.364, 0.067, 24.666], [5.361, 9.197, 23.193], [5.431, 3.032, 19.432], [3.611, 0.104, 22.709], [9.51, 7.309, 17.315], [0.116, 2.829, 22.903], [3.607, 6.607, 24.286], [1.864, 3.946, 23.189], [0.17, 0.434, 20.507], [0.116, 0.107, 22.705], [0.11, 8.081, 22.896], [5.368, 2.509, 24.712], [1.856, 7.759, 24.716], [8.935, 6.8, 20.492], [1.371, 3.952, 17.302], [1.94, 6.269, 16.266], [3.615, 1.36, 24.292], [8.835, 9.732, 17.438], [9.983, 4.611, 18.902], [5.592, 8.341, 17.141], [1.867, 2.509, 24.719], [5.362, 7.757, 24.714], [10.3, 9.389, 15.112], [5.341, 1.566, 20.882], [7.109, 6.61, 24.282], [7.755, 8.327, 15.341], [7.107, 5.355, 22.697], [3.62, 5.528, 20.574], [8.862, 9.197, 23.189], [0.116, 1.358, 24.293], [0.878, 6.637, 18.92], [5.255, 9.474, 21.055], [5.376, 8.345, 19.335], [7.118, 2.83, 22.898], [8.857, 7.759, 24.713], [8.096, 0.531, 14.237], [3.938, 4.454, 18.923], [1.86, 9.197, 23.189], [3.61, 8.08, 22.902], [7.061, 4.303, 19.162], [5.434, 6.733, 20.633], [1.861, 5.317, 24.663], [8.865, 2.51, 24.719], [8.881, 9.531, 20.998], [0.11, 6.611, 24.286], [6.837, 7.475, 11.371], [1.886, 1.382, 20.703], [7.424, 9.201, 13.386], [0.021, 1.354, 13.274], [10.414, 1.709, 18.764], [7.286, 5.843, 15.861], [10.191, 1.605, 15.848], [7.585, 4.114, 15.82], [9.17, 8.675, 16.203], [5.281, 4.24, 21.086], [2.132, 9.375, 20.96], [3.93, 1.844, 18.669], [5.08, 5.889, 17.246], [1.795, 6.316, 13.292], [3.367, 7.413, 19.348], [8.512, 6.288, 12.994], [3.388, 4.516, 16.769], [3.915, 5.565, 14.804], [2.705, 6.659, 14.736], [8.807, 3.781, 17.002], [9.776, 0.605, 14.452], [1.767, 7.916, 19.853], [6.358, 6.855, 17.031], [10.066, 5.52, 15.128], [6.175, 3.408, 16.225], [1.693, 6.906, 21.202]]}, "structure_after_r2SCAN": {"cell_angstrom": [10.5, 10.5, 30.0], "elements": "O Si O O O Si Si Si Si O O Si O O O O Si O O O O O O Si O Si O O O O O Si O O O O Si O O Si O O Si O Si Si O O O Si Si Si Si O Si Si O Si O O O Si Si O O O O O O O O O O Hf O O O Hf Hf Hf O O O Hf O O O O Hf Hf Hf Hf O Hf Hf O O O O O Hf Hf O O O Hf Hf Hf O O O O O O O Hf O O O O O O O Hf O O Hf Hf Hf O O Hf O O O O Hf O O O O O O Hf O O Lu O O O O V V O O O O O O O Lu O V O V V V O O O", "tags": "10011101111111000001100011010111011110101011100001010001110100000111000122221112212121111111212211222121222122221112111221121212211122112211221211111111111111111111111111", "positions_angstrom": [[3.086, 9.791, 12.237], [4.524, 10.298, 5.944], [1.972, 4.996, 6.49], [3.31, 0.11, 9.792], [2.213, 5.454, 10.804], [3.81, 3.167, 12.255], [3.104, 3.962, 7.06], [9.678, 5.561, 13.833], [4.166, 10.016, 13.429], [0.548, 8.58, 10.509], [5.674, 10.269, 13.001], [10.232, 9.954, 10.998], [2.896, 1.301, 17.35], [4.87, 2.783, 13.446], [4.598, 0.019, 7.582], [3.506, 0.895, 5.281], [0.924, 6.164, 6.955], [7.426, 4.479, 6.337], [9.435, 8.549, 8.654], [10.733, 5.04, 12.695], [3.565, 0.718, 14.358], [1.912, 10.171, 6.885], [0.801, 6.593, 8.524], [9.848, 1.529, 6.288], [4.953, 11.194, 18.715], [8.12, 6.443, 11.442], [3.828, 8.836, 5.72], [5.299, 1.576, 16.055], [4.62, 3.964, 6.393], [2.656, 4.069, 12.957], [4.582, 6.428, 10.111], [10.349, 7.525, 9.496], [3.237, 8.404, 8.238], [7.65, 8.045, 18.48], [6.89, 6.62, 8.91], [4.384, 3.994, 10.981], [2.58, 0.424, 11.193], [7.57, 10.186, 7.537], [3.407, 3.183, 15.584], [2.565, 8.672, 6.764], [9.391, 9.672, 12.324], [9.697, 3.078, 6.695], [4.317, 2.076, 14.82], [4.141, 8.6, 14.262], [5.89, 7.39, 9.964], [2.15, 1.126, 6.164], [9.974, 0.565, 7.601], [9.91, 5.659, 6.571], [6.497, 2.114, 6.924], [3.633, 5.103, 10.035], [7.138, 0.727, 6.354], [4.476, 1.637, 17.466], [8.919, 4.444, 7.043], [8.658, 4.427, 8.661], [4.135, 9.626, 8.867], [7.283, 5.052, 9.274], [5.401, 8.883, 9.584], [1.796, 5.293, 12.369], [6.092, 4.233, 8.539], [0.99, 0.475, 11.033], [2.488, 2.455, 7.06], [8.942, 10.105, 8.419], [6.124, 3.7, 6.996], [1.508, 7.546, 6.281], [8.492, 1.073, 5.509], [7.436, 5.038, 10.902], [9.091, 0.091, 9.961], [9.364, 6.631, 10.423], [3.309, 4.565, 8.525], [6.03, 0.002, 5.408], [0.724, 1.404, 5.431], [3.126, 1.846, 11.674], [4.376, 4.006, 22.736], [6.127, 5.122, 23.017], [0.88, 6.532, 22.535], [6.12, 6.493, 24.486], [9.681, 2.614, 20.697], [7.874, 1.55, 20.466], [7.894, 6.766, 20.391], [7.879, 2.539, 24.127], [7.877, 1.283, 22.545], [7.864, 2.852, 18.899], [2.626, 1.243, 24.499], [0.87, 6.373, 16.881], [7.874, 9.256, 22.728], [9.675, 5.353, 20.908], [2.653, 5.581, 20.814], [8.639, 4.452, 14.471], [0.895, 6.543, 20.393], [4.324, 1.63, 20.525], [1.683, 2.808, 16.882], [9.595, 9.504, 19.057], [4.365, 6.533, 22.536], [9.568, 4.004, 19.168], [9.63, 5.121, 23.02], [9.623, 6.496, 24.487], [1.016, 10.207, 19.132], [7.841, 10.538, 19.139], [9.632, 1.244, 24.497], [6.127, 1.244, 24.5], [6.124, 10.374, 23.027], [6.224, 4.152, 19.094], [4.374, 1.282, 22.543], [10.244, 8.21, 17.116], [0.879, 4.006, 22.738], [4.37, 7.784, 24.121], [2.627, 5.124, 23.024], [0.963, 1.506, 20.352], [0.878, 1.284, 22.539], [0.873, 9.258, 22.731], [6.13, 3.686, 24.547], [2.619, 8.936, 24.55], [9.652, 7.868, 20.226], [2.094, 4.77, 17.032], [2.621, 7.075, 16.034], [4.378, 2.537, 24.127], [9.39, 10.574, 17.145], [10.797, 5.621, 18.694], [6.109, 9.442, 17.098], [2.63, 3.686, 24.554], [6.125, 8.934, 24.549], [10.719, 10.039, 14.849], [6.021, 2.733, 20.58], [7.872, 7.787, 24.116], [8.056, 8.848, 15.366], [7.87, 6.532, 22.531], [4.422, 6.657, 20.388], [9.625, 10.374, 23.023], [0.879, 2.535, 24.127], [1.667, 7.714, 18.71], [6.042, 10.651, 20.93], [6.1, 9.482, 19.207], [7.881, 4.007, 22.733], [9.62, 8.936, 24.548], [8.466, 1.104, 14.336], [4.751, 5.659, 18.72], [2.623, 10.374, 23.024], [4.372, 9.257, 22.737], [7.888, 5.372, 19.019], [6.177, 7.897, 20.533], [2.624, 6.494, 24.498], [9.628, 3.687, 24.554], [9.645, 10.614, 20.829], [0.873, 7.788, 24.121], [6.88, 7.536, 11.297], [2.628, 2.588, 20.535], [7.667, 9.885, 13.435], [0.179, 1.894, 12.974], [11.127, 2.647, 18.626], [8.149, 6.442, 16.263], [10.844, 2.312, 15.587], [8.099, 4.787, 16.154], [9.649, 9.405, 16.019], [6.072, 5.384, 20.872], [2.784, 10.568, 20.787], [4.626, 3.121, 18.154], [5.681, 6.988, 16.626], [2.24, 6.67, 13.173], [4.106, 8.582, 19.229], [8.646, 6.52, 12.974], [4.287, 5.061, 16.647], [4.436, 5.866, 14.554], [3.341, 7.079, 14.465], [9.437, 4.232, 17.05], [10.17, 1.296, 14.339], [2.459, 9.014, 19.646], [6.948, 8.005, 16.781], [10.537, 6.188, 15.061], [6.534, 4.348, 16.789], [2.332, 8.103, 21.034]]}, "run_times": ["melt and quench of 2 cells with the learned potential PET-MAD, 64 runs (170 atoms): 2,165 to 5,495 s each on 4 vCPUs (AMD EPYC, Intel Xeon).", "r²SCAN relaxation, 128 runs (170 atoms): 115 to 897 s each on 16 vCPUs (AMD EPYC, Intel Xeon).", "HSE06 single point, 4 runs (170 atoms): 672 to 1,406 s each on 16 vCPUs (AMD EPYC, Intel Xeon)."]}